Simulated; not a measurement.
{"formula": "V3Au", "space_group": "Pm-3n", "property": "phonon spectrum", "method": {"name": "harmonic phonons by finite displacements in r²SCAN", "program": "The DFT code for the forces and phonopy 4.13 for the dynamical matrices, with our own scripts for the force constants, their interpolation and the sums", "known_error": "In our tests on crystals that r²SCAN makes magnetic metals, the highest optical frequency at Γ, without any longitudinal shift, was typically 4% from the measured one and at worst 19% (12 crystals), but it gave a stable ferromagnet (hcp Co) a large imaginary mode in two programs. Those tests had phonopy's usual interpolation, and not this one, which hasn't been tested against measurement. It's least sure for the softest sound waves, which it can make too stiff or too soft, and so for the displacements, above all in layers, chains or molecules."}, "notes": ["The force constants are from frozen waves at 4 distinct wavevectors, on a superlattice that is at least 9 Å across.", "Its magnetic state has less symmetry than its space group, as has any distortion that comes with it, which can split modes, and where it makes two kinds of one named point, the softer is listed.", "The electrons are smeared by 0.15 eV, which weakens any anomaly that comes from the Fermi surface.", "On a superlattice under 10 Å across the displacements may be off by 5% or more, since it has few of the long waves on which they rest.", "The sums over the modes are given whether or not the crystal survives to each temperature, and leave out anharmonicity, thermal expansion, the electrons' part and the spins' part.", "The k-points can move a metal's low modes far: in our tests a denser mesh raised one by half in one metal, and made a large imaginary one real in another.", "The spectrum is that of this magnetic state, and weak moments that the real metal lacks could hide an instability.", "An instability that the Fermi surface causes between the calculated wavevectors could be missed, as could a weak one to a uniform strain.", "The Debye temperature is that of a Debye spectrum with the same mean frequency, and can lie far from the usual one, which rests on the sound waves.", "The values leave out spin–orbit coupling.", "The remaining notes are on the crystal's structure and ground state.", "r²SCAN can give a metal moments that are too large, or that the real one lacks, and can choose the wrong order."], "caution": "The crystal's structure or ground state is in some doubt; see the notes after the results.", "values": {"has_imaginary_modes": false, "highest_frequency_cm-1": 284, "optical_frequencies_at_gamma_cm-1": [89, 89, 106, 144, 144, 165, 165, 165, 195, 195, 199, 204, 233, 233, 235, 235, 240, 245, 257, 257, 284], "frequencies_at_zone_boundary_cm-1": {"M": [39, 65, 104, 107, 113, 124, 142, 148, 156, 184, 188, 197, 202, 202, 204, 210, 215, 225, 228, 234, 236, 244, 248, 278], "X": [55, 55, 74, 74, 120, 120, 147, 147, 160, 160, 202, 202, 207, 207, 209, 209, 215, 215, 228, 228, 251, 251, 273, 273], "R": [104, 104, 106, 106, 106, 106, 192, 192, 192, 192, 195, 195, 200, 200, 200, 200, 219, 219, 234, 234, 234, 234, 234, 234]}, "dispersion_cm-1": {"(ζ, 0, 0)": {"ζ = 0": [0, 0, 0, 89, 89, 106, 144, 144, 165, 165, 165, 195, 195, 199, 204, 233, 233, 235, 235, 240, 245, 257, 257, 284], "ζ = 1/8*": [23, 24, 46, 85, 91, 105, 144, 147, 162, 170, 170, 192, 194, 199, 205, 228, 229, 232, 235, 244, 248, 256, 258, 282], "ζ = 1/4*": [41, 45, 75, 86, 90, 109, 146, 150, 165, 175, 179, 184, 194, 200, 206, 221, 223, 227, 234, 243, 250, 253, 261, 279], "ζ = 3/8*": [51, 57, 67, 83, 111, 116, 148, 148, 163, 165, 189, 197, 200, 203, 206, 216, 218, 225, 231, 232, 251, 251, 267, 277], "ζ = 1/2": [55, 55, 74, 74, 120, 120, 147, 147, 160, 160, 202, 202, 207, 207, 209, 209, 215, 215, 228, 228, 251, 251, 273, 273]}, "(ζ, ζ, 0)": {"ζ = 0": [0, 0, 0, 89, 89, 106, 144, 144, 165, 165, 165, 195, 195, 199, 204, 233, 233, 235, 235, 240, 245, 257, 257, 284], "ζ = 1/8*": [32, 45, 55, 86, 90, 106, 147, 149, 160, 173, 176, 190, 191, 202, 205, 218, 224, 231, 236, 247, 250, 256, 258, 281], "ζ = 1/4*": [53, 76, 81, 95, 96, 111, 152, 155, 163, 181, 182, 185, 187, 202, 203, 205, 216, 229, 236, 243, 251, 253, 256, 276], "ζ = 3/8*": [53, 68, 101, 105, 107, 119, 146, 155, 159, 181, 184, 188, 194, 197, 204, 210, 224, 227, 231, 234, 243, 245, 252, 277], "ζ = 1/2": [39, 65, 104, 107, 113, 124, 142, 148, 156, 184, 188, 197, 202, 202, 204, 210, 215, 225, 228, 234, 236, 244, 248, 278]}, "(ζ, ζ, ζ)": {"ζ = 0": [0, 0, 0, 89, 89, 106, 144, 144, 165, 165, 165, 195, 195, 199, 204, 233, 233, 235, 235, 240, 245, 257, 257, 284], "ζ = 1/8*": [49, 51, 62, 87, 90, 105, 149, 151, 160, 174, 178, 188, 193, 200, 203, 218, 219, 232, 236, 248, 250, 256, 256, 279], "ζ = 1/4*": [83, 84, 92, 93, 97, 108, 163, 165, 166, 176, 177, 184, 191, 191, 204, 211, 214, 229, 234, 247, 250, 251, 251, 265], "ζ = 3/8*": [93, 99, 102, 105, 106, 112, 173, 175, 177, 185, 187, 188, 195, 204, 208, 209, 214, 224, 228, 237, 240, 242, 244, 248], "ζ = 1/2": [104, 104, 106, 106, 106, 106, 192, 192, 192, 192, 195, 195, 200, 200, 200, 200, 219, 219, 234, 234, 234, 234, 234, 234]}}, "density_of_states": {"bin_width_cm-1": 20, "percent_of_modes": [0, 0, 2, 5, 7, 10, 0, 7, 10, 14, 14, 13, 12, 4, 0]}, "mean_frequency_cm-1": 180, "mean_frequency_by_element_cm-1": {"V": 201, "Au": 117}, "debye_temperature_of_the_mean_frequency_K": 345, "widest_gap_cm-1": 18, "branch_groups": [{"branches": 6, "range_cm-1": [0, 124], "kinetic_energy_percent": {"Au": 79, "V": 21}}, {"branches": 18, "range_cm-1": [142, 284], "kinetic_energy_percent": {"V": 93}}], "zero_point_energy_meV_per_atom": 33.4, "vibrational_free_energy_meV_per_atom": {"50 K": 33, "100 K": 30, "200 K": 13, "298 K": -14, "600 K": -141, "1000 K": -368}, "vibrational_entropy_J_per_K_mol_atoms": {"50 K": 2.5, "100 K": 9.4, "200 K": 22.2, "298 K": 31.2, "600 K": 48.0, "1000 K": 60.6}, "isochoric_heat_capacity_J_per_K_mol_atoms": {"50 K": 5.6, "100 K": 14.7, "200 K": 21.5, "298 K": 23.3, "600 K": 24.5, "1000 K": 24.8}, "isochoric_specific_heat_at_298_K_J_per_g_K": 0.266, "mean_on_site_force_constant_N_per_m": {"V": 127, "Au": 192}, "rms_displacement_along_one_axis_at_298_K_Å": {"V": 0.073, "Au": 0.067}, "rms_displacement_along_one_axis_at_0_K_Å": {"V": 0.043, "Au": 0.03}}, "structure": {"cell": {"a": 4.884}, "sites": [["V", "6c", 0.25, 0, 0.5], ["Au", "2a", 0, 0, 0]], "relaxed_in": "r²SCAN", "starting_structure": "a calculated one from the Materials Project"}, "ground_state": {"method": "r²SCAN", "program": "dft", "energy_above_hull_meV_per_atom": 0, "magnetic_order": "antiferromagnetic"}, "notes_on_the_results": {"notes": ["For the interpolation, each force constant is shared among its pair's periodic images, with weights that fall as the seventh power of their distance, and the shares are then adjusted to meet Born and Huang's conditions of rotational invariance and zero stress. That leaves the modes at the superlattice's own wavevectors as they were calculated.", "The zone's boundary is listed only where a wave doubles the cell. The softest mode there has 65% of its kinetic energy on Au and 35% on V, and moves the atoms mostly across the wavevector. V moves furthest.", "The forces are those of its calculated antiferromagnetic order at 0 K.", "The dispersion's lines are in the reciprocal axes of the conventional cell, and run from Γ up to the wave that doubles the primitive cell. A point with * is interpolated, which is least sure for the lowest branches, and can make a real mode imaginary, or an imaginary one real. On a superlattice under 10 Å across, a low mode with * can be off by half or more, as one was in our test of HfVGe. The moments make some equivalent directions unlike. Each line is only one of those, and its indices don't say which.", "The remaining notes are on the crystal's structure and ground state.", "In its magnetic order, a distortion strains the crystal by up to 0.6%, which is averaged out in the structure that is given."]}, "run_times": {"this_property": ["r²SCAN single point, 23 runs (spin-polarised): from 60 s (8 atoms, 864 k-points) to 10 min (16 atoms, 432 k-points) on 16 vCPUs, summing to 2.1 h.", "phonopy, phonon spectrum and thermal properties from given force constants (8 atoms): 2 s on 4 vCPUs (AMD EPYC).", "phonopy, phonon spectrum and thermal properties from given force constants (8 atoms): 1 s on 1 vCPU (Intel Xeon).", "phonopy, phonon density of states from given force constants (8 atoms): 1 s on 1 vCPU (Intel Xeon).", "phonopy, phonon dispersion from given force constants (8 atoms): 1 s on 1 vCPU (Intel Xeon).", "Together these used 33 vCPU-hours."]}}